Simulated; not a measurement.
{"formula": "Li3MnRhO6", "space_group": "C2", "property": "relaxed structure and formation energy", "method": {"name": "r²SCAN+U (U = 1.7 eV on Mn)", "program": "dft", "known_error": "On oxides and halides with a U in our tests, it missed measured formation enthalpies by 0.03 eV per atom and volumes by 1% on average. Its competing phases and elements may have used any of our builds. Put on one zero, their energies agreed within 0.13 meV per atom in nine of ten, but about one magnetic run in fifty ended in another state."}, "notes": ["A learned potential took the relaxation's first steps, and DFT finished it. No distortion of lower symmetry was looked for, except any that an order of spins or orbitals brings, so the crystal may be unstable against one.", "The hull is built from a list of measured and predicted phases of these elements, in the same method. Most of those were relaxed by a learned potential and then loosely by DFT, which in a few left the potential's cell as it was.", "The energies of the metals with a U, and of O₂, F₂ and Cl₂, each have a shift that is fitted to measured formation enthalpies.", "A label such as Li1 counts that element's sites, in the structure's order.", "The formation energy is relative to bcc Li, Mn's fitted energy, fcc Rh and O₂'s fitted energy.", "Our list of phases has no other structure of this formula, so none was compared.", "The calculation leaves out spin–orbit coupling, which is strong on Rh, and can change or remove the moments, and with them the order and any gap.", "r²SCAN+U can choose the wrong magnetic order, or give one to a crystal that really has none."], "caution": "Some of these results are doubtful; see the notes after them.", "values": {"formation_energy_eV_per_atom": -1.724, "energy_above_hull_meV_per_atom": 76, "band_gap_eV": 0.17, "gap_is_direct": true, "least_direct_gap_eV": 0.17, "density_g_per_cm3": 4.37, "volume_Å3_per_atom": 9.48, "magnetic_order": "ferrimagnetic", "kind_of_order_is_decided_in_this_method": true, "net_moment_μB_per_formula_unit": 1.0, "dimensions_of_bonding": 3, "is_polar": true, "nearest_neighbours_Å": {"Mn–O": 1.9, "Rh–O": 1.93, "Li–O": 1.99}, "neighbours": {"Li1 and Li2": "6 O at 2.04 to 2.30 Å [LiO₆ octahedron, uneven bonds, angles 80 to 104°]", "Li3": "6 O (2 at 1.99, 2 at 2.09 and 2 at 2.16 Å) [LiO₆ octahedron, angles 77 to 99°]", "Mn": "6 O (4 at 1.90 and 2 at 1.91 Å) [MnO₆ octahedron, angles 83 to 95°]", "Rh": "6 O (2 at 1.93, 2 at 1.96 and 2 at 1.99 Å) [RhO₆ octahedron, angles 80 to 97°]", "O1, O2 and O3": "1 Mn at 1.90 to 1.91 Å, 1 Rh at 1.93 to 1.99 Å and 3 Li at 1.99 to 2.30 Å"}, "shortest_distances_of_other_pairs_Å": {"Li–Li": 2.82, "Li–Mn": 2.83, "Mn–Rh": 2.85, "Li–Rh": 2.85}, "lowest_mixture_of_other_formulas": [{"formula": "Li2MnO3", "space_group": "C2/m", "share_of_atoms": 0.545, "formation_energy_eV_per_atom": -2.198, "structure_is_from": "the Materials Project"}, {"formula": "Li3RhO4", "space_group": "C2/m", "share_of_atoms": 0.242, "formation_energy_eV_per_atom": -1.687, "structure_is_from": "OQMD"}, {"formula": "RhO2", "space_group": "P4_2/mnm", "share_of_atoms": 0.182, "formation_energy_eV_per_atom": -1.055, "structure_is_from": "the Materials Project"}, {"formula": "O2", "share_of_atoms": 0.03}], "energy_above_that_mixture_meV_per_atom": 76}, "structure": {"cell": {"a": 4.911, "b": 8.862, "c": 5.001, "beta": 106.57}, "sites": [["Li", "2a", 0, 0, 0], ["Li", "2a", 0, 0.3249, 0], ["Li", "2b", 0, 0.1476, 0.5], ["Mn", "2b", 0, 0.4897, 0.5], ["Rh", "2b", 0, 0.8118, 0.5], ["O", "4c", 0.2189, 0.6461, 0.7187], ["O", "4c", 0.2376, 0.3378, 0.7187], ["O", "4c", 0.2529, 0.4717, 0.2775]], "relaxed_in": "r²SCAN+U (U = 1.7 eV on Mn)", "before_relaxation": {"source": "a calculated one from the Open Quantum Materials Database", "space_group": "C2", "cell": {"a": 4.966, "b": 8.763, "c": 4.975, "beta": 108.56}, "sites": [["Li", "2a", 0, 0, 0], ["Li", "2a", 0, 0.3164, 0], ["Li", "2b", 0, 0.1592, 0.5], ["Mn", "2b", 0, 0.4939, 0.5], ["Rh", "2b", 0, 0.8209, 0.5], ["O", "4c", 0.2336, 0.6537, 0.7252], ["O", "4c", 0.2386, 0.341, 0.7275], ["O", "4c", 0.2483, 0.4808, 0.2735]]}}, "notes_on_the_results": {"notes": ["Through their 6 O, Li1 and Li2 each share edges with 5 Li, 2 Mn and 2 Rh, and corners with 2 Li (Li–O–Li 170°), 2 Mn and 2 Rh. Through its 6 O, Li3 shares edges with 4 Li, 3 Mn and 3 Rh, and corners with 4 Li (Li–O–Li 170°). Through its 6 O, Mn shares edges with 7 Li and 3 Rh, and corners with 4 Li. Through its 6 O, Rh shares edges with 7 Li and 3 Mn, and corners with 4 Li.", "Occupations of the d shells' natural orbitals, out of 1 for each spin, with U = 1.7 eV on Mn: Mn, majority 0.99 × 3, 0.51, 0.49 and minority 0.33, 0.32, 0.13 × 2, 0.12.", "The electrons with a U may settle in several states, and this is the lowest that a search found in this cell.", "The band gap is direct, at a point near k = (0.64, 0, −0.23). Both edges of the gap belong to the majority spin. The conduction bands are as low at a point near k = (0.67, 0, −0.17), to within 0.01 eV. Here k is in the reciprocal axes of the conventional cell.", "The crystal has moments on Rh, which has no U, and in our tests on such compounds so narrow a gap in r²SCAN+U was typically a seventh of HSE06's."]}, "run_times": {"relaxation_and_ground_state": ["The learned potential PET-OMat, first guess at the structure, which DFT may not use (11 atoms): 10 s on 4 vCPUs (AMD EPYC).", "r²SCAN+U single point, 13 runs (11 atoms): from 16 s (60 k-points, spin-polarised, light settings) to 51 s (288 k-points, light settings) on 4 vCPUs (Intel Xeon), summing to 6.7 min.", "r²SCAN+U single point, 23 runs (spin-polarised): from 12 s (11 atoms, 288 k-points, light settings) to 69 s (22 atoms, 256 k-points) on 16 vCPUs (Intel Xeon), summing to 11 min.", "r²SCAN+U search for the lowest filling of the orbitals, 2 runs (11 atoms, 3×3×3 k-mesh, spin-polarised, light settings): 20 to 56 s each on 4 vCPUs (Intel Xeon).", "r²SCAN+U relaxation, 4 runs (spin-polarised): from 26 s (11 atoms, 192 k-points, 6 steps) to 2.2 min (22 atoms, 100 k-points, 6 steps) on 16 vCPUs (Intel Xeon), summing to 4.3 min.", "r²SCAN+U single point with band energies, 3 runs (11 atoms, 8×8×8 k-mesh, spin-polarised): from 25 s (bands at 35 k-points) to 35 s (bands at 15 k-points) on 16 vCPUs (Intel Xeon), summing to 92 s.", "Together these used 5.1 vCPU-hours."]}}